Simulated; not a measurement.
{"formula": "Sr2Ag5Al3", "space_group": "Ibam", "property": "Bader charges", "method": {"name": "r²SCAN, with Bader's analysis of the density", "program": "our DFT code", "known_error": "In our tests on over 100 crystals, our DFT code's and VASP's mean charges of an element differed by 0.01 e in the median, and by about 0.3 e at most, in perchlorates, where our DFT code's match a calculation with all the electrons."}, "notes": ["Sites are numbered by element in the order of the structure's list, and are given only where an element's atoms differ by 0.05 e or more.", "A Bader charge is not an oxidation state: in a salt it's usually smaller, and in an alloy it also counts how the atoms share the space.", "Our own script averages the atoms' charges, and gives any maximum of the density on a bond between two like atoms of a non-metal or metalloid to those atoms.", "Electrons between the atoms, as in an electride, count as an atom's unless the density has a maximum there."], "values": {"mean_charges_e": {"Sr": 1.39, "Ag": -1.05, "Al": 0.83}, "charges_of_unlike_sites_e": {"Ag1": -1.28, "Ag2": -0.85, "Ag3": -1.14}, "mean_basin_volumes_Å3": {"Sr": 19.4, "Ag": 27.1, "Al": 15.2}}, "structure": {"cell": {"a": 10.816, "b": 13.505, "c": 6.019}, "sites": [["Sr", "8j", 0.2298, 0.1387, 0], ["Ag", "4a", 0, 0, 0.25], ["Ag", "8g", 0, 0.2925, 0.25], ["Ag", "8j", 0.1753, 0.4076, 0], ["Al", "4b", 0.5, 0, 0.25], ["Al", "8j", 0.0876, 0.8549, 0]], "relaxed_in": "r²SCAN", "starting_structure": "a calculated one from the Alexandria database"}, "ground_state": {"method": "r²SCAN", "program": "our DFT code", "energy_above_hull_meV_per_atom": 60, "magnetic_order": "none"}, "run_times": {"this_property": ["Our DFT code, r²SCAN single point with Bader charges (20 atoms, 288 k-points): 39 s on 16 vCPUs (Intel Xeon)."]}}